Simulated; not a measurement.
{"formula": "SmCuS2", "space_group": "P2_1/c", "property": "lattice thermal conductivity", "of": {"temperature_K": 600}, "method": {"name": "the phonons' Boltzmann equation with three-phonon, four-phonon and isotope scattering, and wave-like tunnelling between branches, on forces from r²SCAN", "program": "Our DFT code, phono3py 4.13 and FourPhonon 1.3, with our own scripts for the force constants", "known_error": "In our tests near 300 K, some in PBEsol, crystals that were too anharmonic for this method or had imaginary modes came out at 0.3 to 4 times the measured value."}, "notes": ["An element's sites are numbered in the order in which the structure lists them.", "Wavevectors q are in the reciprocal axes of the conventional cell.", "Our tests of these vibrations against measurement had no crystal with a partly filled 4f shell in the core.", "The remaining notes are on the crystal's structure and ground state.", "Sm is calculated as trivalent, with its 4f electrons held in the core, so their moment and levels are left out. Its PAW file is pslibrary's, regenerated with an added f projector that was set by agreement with VASP.", "Sm's empty 4f level may really lie below the conduction band, and narrow the gap.", "r²SCAN puts Cu's and Ag's filled d levels too high, so such a compound's gap is typically 0.6 to 1.1 eV too narrow, and can close."], "caution": "Some of these results are doubtful; see the notes after them.", "values": {"conductivity_W_per_m_K": null}, "structure": {"cell": {"a": 6.456, "b": 7.105, "c": 6.804, "beta": 97.62}, "sites": [["Sm", "4e", 0.1919, 0.0504, 0.3015], ["Cu", "4e", 0.4209, 0.6586, 0.4462], ["S", "4e", 0.0818, 0.726, 0.498], ["S", "4e", 0.4118, 0.1151, 0.7221]], "relaxed_in": "r²SCAN", "starting_structure": "a measured one from the Crystallography Open Database"}, "ground_state": {"method": "r²SCAN", "program": "our DFT code", "energy_above_hull_meV_per_atom": 0, "magnetic_order_without_4f_moments": "none"}, "notes_on_the_results": {"notes": ["The conductivity isn't settled, since at 600 K the calculated widths of its phonons are on average 11.8% of their frequencies, and we trust this perturbation theory only up to 8%. Without four-phonon scattering, whose calculated rates are unsure once they are so high, the mean width would be 6.2%. The fitted force constants give no imaginary phonon.", "The solution itself came to 0.91 W/(m K), as a mean over directions. That and the figures below may be far off, and count as no values. In our tests, crystals that were too anharmonic mostly came out at 0.4 to 0.9 times their measured conductivities, but CuI at 4 times. The force constants were fitted to the forces in 86 randomly displaced supercells, with Born charges found by perturbation theory in our DFT code with r²SCAN.", "By direction, the solution came to 0.86 W/(m K) along a, 1.00 along b and 0.87 along c.", "The heat capacity is 2.10 MJ/(m³ K). In displacements as large as classical thermal motion's, the cubic forces are 29% of the harmonic ones. The strongest bonds set that figure, which says little of a loosely held atom. Over all the modes, most of which carry little heat, the phonons' widths are on average 11.8% of their frequencies, and would be 6.2% without four-phonon scattering. Four-phonon collisions make 28% of the scattering of those that carry the heat.", "Half of the heat is carried by phonons below 36 cm⁻¹, and nine tenths below 108, in a spectrum that reaches 319 and whose widest gap runs from 158 to 176. Half is carried by free paths of over 16 nm, in modes that hold 0.32% of the heat capacity. Half is carried by phonons that are faster than 2.5 km/s, and half by those that live longer than 5.4 ps. These medians follow whichever modes still carry the heat, so more scattering can raise them.", "By frequency, in steps of 25 cm⁻¹ from zero, the shares of the heat are 19, 53, 10, 5, 4, 2, 0, 0 and 1%, with 5% above 225. By branch, counted from the lowest at each wavevector, the first 6 carry 29, 31, 22, 1, 0 and 0%, and the other 42 together 17%.", "These are the 8 modes with the largest shares of the heat on this mesh of 441 wavevectors, each with its number of equivalent wavevectors, its frequency, speed and lifetime, and their joint share: branch 3 at q = (1/9, 0, 0), ×2, 25 cm⁻¹, 4.3 km/s, 20 ps, 5.7%; branch 3 at q = (0, 1/7, 0), ×2, 35 cm⁻¹, 5.0 km/s, 12 ps, 5.5%; branch 2 at q = (0, 1/7, 1/7), ×4, 27 cm⁻¹, 2.7 km/s, 14 ps, 3.4%; branch 1 at q = (0, 0, 1/7), ×2, 18 cm⁻¹, 2.6 km/s, 25 ps, 3.4%; branch 3 at q = (1/9, 1/7, 0), ×4, 44 cm⁻¹, 4.5 km/s, 5.3 ps, 3.3%; branch 1 at q = (1/9, 0, 0), ×2, 14 cm⁻¹, 2.5 km/s, 34 ps, 3.2%; branch 2 at q = (1/9, 1/7, −1/7), ×4, 30 cm⁻¹, 2.6 km/s, 15 ps, 2.9%; branch 2 at q = (1/9, 0, 0), ×2, 17 cm⁻¹, 2.9 km/s, 20 ps, 2.5%. The modes nearest Γ also stand for the longer waves that the mesh misses, so their shares, and those of the lowest frequencies, depend on the mesh. The four-phonon rates are sampled at random, so the lifetime and share of a mode that is scattered mostly that way can be far off.", "It would be 38% higher without four-phonon scattering, the same with one isotope of each element, and the same by relaxation times, which treat every collision as resisting the flow. Tunnelling between modes gives 32% of it, or 0.29 W/(m K), which is left out of the shares of the heat above. Our own correction for the longest sound waves, which phono3py's mesh samples poorly, gives 13% of the conductivity. In grains of 100 nm, whose walls scatter every phonon, it is 0.78 W/(m K), or 86% as much. That includes 0.29 W/(m K) of tunnelling, which was calculated again with the walls' scattering added to the modes' widths. Of the heat in those grains, tunnelling aside, half is carried below 41 cm⁻¹ and nine tenths below 126, and the lowest three branches carry 77%. With tunnelling, the conductivity within such a grain is 0.71 W/(m K) along a, 0.87 along b and 0.77 along c. Tunnelling isn't calculated again for the mean values without four-phonon scattering and with one isotope of each element, but is held at 0.29 W/(m K).", "By the fitted force constants, the lowest optical mode at Γ is 60 cm⁻¹, with 93% of its kinetic energy on Cu; and the lowest mode of the waves that double the cell, at q = (1/2, 0, 0), is 51 cm⁻¹, moving the atoms mostly along c, with 65% of its kinetic energy on Sm, 23% on Cu and 12% on S (11% on S1). A mode can be low because its atoms are heavy, so these shares needn't show which atom is held most loosely.", "At 600 K its phonons are strongly damped. Heat then also shifts their frequencies, which is left out, and can change the value by a third or more. The 4f levels of Sm, which scatter phonons and hold heat in a real crystal, are left out.", "A separate calculation of its harmonic spectrum, by frozen waves, found no imaginary mode at its own wavevectors.", "The remaining notes are on the crystal's structure and ground state.", "Learned potentials relaxed some other structures of this formula and put them higher, and DFT didn't calculate them, so one may still be lower."]}, "run_times": {"this_property": ["Drawing of randomly displaced supercells: 2 s on 4 vCPUs (AMD EPYC).", "Our DFT code, r²SCAN single point, 90 runs: from 7 s (64 atoms, 4 k-points) to 47 s (80 atoms, 12 k-points) on 16 vCPUs (AMD EPYC), summing to 32 min.", "Our DFT code, r²SCAN DFPT permittivity and Born charges with their ground state (16 atoms, 90 k-points, 384-point k-mesh for the field's response in a reduced basis): 8.2 min on 16 vCPUs (AMD EPYC).", "phono3py and FourPhonon, phonon Boltzmann transport with three-phonon scattering and randomly sampled four-phonon processes, after a fit of force constants to given forces (16 atoms, 441 three-phonon q-points): 4.7 min on 16 vCPUs (AMD EPYC).", "Together these used 12 vCPU-hours."]}}